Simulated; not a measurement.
{"material": "amorphous Ti₀.₆Tb₀.₄O₁.₈ on GaN", "family": "amorphous insulators on GaN and silicon carbide", "design": {"channel": "GaN", "host": "Ti", "guest": "Tb", "share": 0.4, "nitrogen": 0}, "what": "one periodic stack of amorphous Ti₀.₆Tb₀.₄O₁.₈ and GaN(0001), with two interfaces", "formula": "Ga120Tb16Ti24H18N120O81", "method": "Quenched from the melt with the learned potential PET-MAD, and partly relaxed in r²SCAN (our DFT code) with the channel's inner planes held. The barriers use this stack's line-up, HSE06 edges for the channel, and dielectric-dependent PBE0 edges for the vibrating glass. The channel is two mirrored halves, whose backs are capped with hydrogen and face each other across a gap.", "check_against_measurements": {"summary": "Barriers for holes were compared with 18 photoemission values from three groups, mostly of simple oxides on GaN. A change of insulator within one group's values was 0.63 eV off, against 1.03 eV for predicting no change, but among the metal oxides alone it was hardly better than predicting no change. Barriers for electrons failed the same check (1.6 eV off, no better than no change), and oxynitrides, the interface's own dipole and the other properties are unchecked.", "properties": {"barrier for holes": {"bar": "missed, with an error in a change of 0.63 eV, where 0.5 was allowed and predicting no change gives 1.03", "least_change_taken_as_resolved": "0.65 eV"}}, "failed": {"barrier for electrons": "an error in a change of 1.63 eV, against a bar of 0.50 and 1.60 for predicting no change"}}, "known_limit": "Against 12 measured cases on GaN and SiC, ten of this method's conduction edges were within about 0.8 eV, as often high as low. MgO's was about 3 eV too low, and that of an oxide of Al and Ti 1.5 eV too high. So a change in the barrier for electrons between insulators was no better than predicting none. Where our DFT code holds a lanthanide's 4f shell in the core, it uses pslibrary's PAW files with an added f projector. That projector was set by agreement with VASP, so a repeat in VASP isn't wholly independent.", "caveats": ["The learned potential treated Tb as Y. DFT has Tb with its 4f shell in the core, so the edges leave out any 4f levels.", "By our own rule, a cell is partly crystallised if its cations' strongest Bragg peak is over half a perfect crystal's. Glassy ones have 0.15 to 0.4 of it, and some lie between.", "The hybrid's gaps of these glasses can miss those of real films by about 2 eV either way. Silica's is 9.9 eV against a measured 8.9 (Afanas'ev and Stesmans, 2000), and MgO's barriers on GaN are 2.3 eV for holes and 0.1 for electrons, against a measured 1.2 and 2.8 (Supardan and colleagues, 2019)."], "against_photoemission": "This very pair wasn't compared. In the check's TiO₂ on GaN, the insulator's conduction edge over the channel's valence edge is 0.53 eV above one group's measured value, and the barrier for holes is 0.34 eV above one group's measured value. This design may miss by another amount.", "quench_ps": 13.8, "partly_crystallised": false, "strongest_bragg_peak_of_the_cations": 0.252, "barriers_ev": {"electrons": 1.04, "holes": 0.952}, "r2scan_gap_at_one_k_point_ev": 2.354, "largest_force_left_ev_angstrom": 0.104, "structure_from_learned_potential": {"lattice_angstrom": [[9.567, 5.524, 0.0], [-9.567, 5.524, 0.0], [0.0, 0.0, 45.867]], "sites_fractional": [["Ga", 0.0056, 0.5004, 0.6091], ["Ga", 0.1676, 0.8365, 0.6118], ["Ga", 0.9989, 0.0009, 0.6116], ["Ga", 0.1656, 0.3316, 0.61], ["Ga", 0.337, 0.672, 0.6149], ["Ga", 0.3303, 0.165, 0.6114], ["Ga", 0.4984, 0.499, 0.6145], ["Ga", 0.6676, 0.832, 0.6129], ["Ga", 0.5058, 0.006, 0.6114], ["Ga", 0.6627, 0.3358, 0.6092], ["Ga", 0.8337, 0.6661, 0.6104], ["Ga", 0.8298, 0.1662, 0.6086], ["N", 0.1716, 0.6716, 0.598], ["N", 0.3356, 0.0011, 0.598], ["N", 0.165, 0.1643, 0.5969], ["N", 0.3332, 0.503, 0.5993], ["N", 0.5041, 0.837, 0.5986], ["N", 0.4941, 0.3336, 0.5975], ["N", 0.6647, 0.6636, 0.5982], ["N", 0.8319, 0.9989, 0.5979], ["N", 0.6663, 0.1709, 0.596], ["N", 0.8354, 0.5001, 0.5977], ["N", 0.0003, 0.8341, 0.5973], ["N", 0.9989, 0.3318, 0.5958], ["Ga", 0.1687, 0.6682, 0.5554], ["Ga", 0.3338, 0.0002, 0.5553], ["Ga", 0.1664, 0.1661, 0.5548], ["Ga", 0.334, 0.5013, 0.5561], ["Ga", 0.5005, 0.8335, 0.5558], ["Ga", 0.4984, 0.3338, 0.5551], ["Ga", 0.6656, 0.6658, 0.5556], ["Ga", 0.8329, 0.999, 0.5551], ["Ga", 0.6661, 0.1668, 0.5541], ["Ga", 0.8338, 0.5002, 0.5548], ["Ga", 0.0004, 0.8337, 0.555], ["Ga", 0.0001, 0.3331, 0.554], ["N", 0.0, 0.5, 0.5411], ["N", 0.1667, 0.8333, 0.5411], ["N", 0.0, 0.0, 0.5411], ["N", 0.1667, 0.3333, 0.5411], ["N", 0.3333, 0.6667, 0.5411], ["N", 0.3333, 0.1667, 0.5411], ["N", 0.5, 0.5, 0.5411], ["N", 0.6667, 0.8333, 0.5411], ["N", 0.5, 0.0, 0.5411], ["N", 0.6667, 0.3333, 0.5411], ["N", 0.8333, 0.6667, 0.5411], ["N", 0.8333, 0.1667, 0.5411], ["Ga", 0.0, 0.5, 0.4985], ["Ga", 0.1667, 0.8333, 0.4985], ["Ga", 0.0, 0.0, 0.4985], ["Ga", 0.1667, 0.3333, 0.4985], ["Ga", 0.3333, 0.6667, 0.4985], ["Ga", 0.3333, 0.1667, 0.4985], ["Ga", 0.5, 0.5, 0.4985], ["Ga", 0.6667, 0.8333, 0.4985], ["Ga", 0.5, 0.0, 0.4985], ["Ga", 0.6667, 0.3333, 0.4985], ["Ga", 0.8333, 0.6667, 0.4985], ["Ga", 0.8333, 0.1667, 0.4985], ["N", 0.1667, 0.6667, 0.4845], ["N", 0.3333, 1.0, 0.4845], ["N", 0.1667, 0.1667, 0.4845], ["N", 0.3333, 0.5, 0.4845], ["N", 0.5, 0.8333, 0.4845], ["N", 0.5, 0.3333, 0.4845], ["N", 0.6667, 0.6667, 0.4845], ["N", 0.8333, 1.0, 0.4845], ["N", 0.6667, 0.1667, 0.4845], ["N", 0.8333, 0.5, 0.4845], ["N", 0.0, 0.8333, 0.4845], ["N", 1.0, 0.3333, 0.4845], ["Ga", 0.1667, 0.6667, 0.4418], ["Ga", 0.3333, 1.0, 0.4418], ["Ga", 0.1667, 0.1667, 0.4418], ["Ga", 0.3333, 0.5, 0.4418], ["Ga", 0.5, 0.8333, 0.4418], ["Ga", 0.5, 0.3333, 0.4418], ["Ga", 0.6667, 0.6667, 0.4418], ["Ga", 0.8333, 1.0, 0.4418], ["Ga", 0.6667, 0.1667, 0.4418], ["Ga", 0.8333, 0.5, 0.4418], ["Ga", 0.0, 0.8333, 0.4418], ["Ga", 1.0, 0.3333, 0.4418], ["N", 0.0, 0.5, 0.4279], ["N", 0.1667, 0.8333, 0.4279], ["N", 0.0, 0.0, 0.4279], ["N", 0.1667, 0.3333, 0.4279], ["N", 0.3333, 0.6667, 0.4279], ["N", 0.3333, 0.1667, 0.4279], ["N", 0.5, 0.5, 0.4279], ["N", 0.6667, 0.8333, 0.4279], ["N", 0.5, 0.0, 0.4279], ["N", 0.6667, 0.3333, 0.4279], ["N", 0.8333, 0.6667, 0.4279], ["N", 0.8333, 0.1667, 0.4279], ["Ga", 0.0, 0.5, 0.3852], ["Ga", 0.1667, 0.8333, 0.3852], ["Ga", 0.0, 0.0, 0.3852], ["Ga", 0.1667, 0.3333, 0.3852], ["Ga", 0.3333, 0.6667, 0.3852], ["Ga", 0.3333, 0.1667, 0.3852], ["Ga", 0.5, 0.5, 0.3852], ["Ga", 0.6667, 0.8333, 0.3852], ["Ga", 0.5, 0.0, 0.3852], ["Ga", 0.6667, 0.3333, 0.3852], ["Ga", 0.8333, 0.6667, 0.3852], ["Ga", 0.8333, 0.1667, 0.3852], ["N", 0.1667, 0.6667, 0.3713], ["N", 0.3333, 1.0, 0.3713], ["N", 0.1667, 0.1667, 0.3713], ["N", 0.3333, 0.5, 0.3713], ["N", 0.5, 0.8333, 0.3713], ["N", 0.5, 0.3333, 0.3713], ["N", 0.6667, 0.6667, 0.3713], ["N", 0.8333, 1.0, 0.3713], ["N", 0.6667, 0.1667, 0.3713], ["N", 0.8333, 0.5, 0.3713], ["N", 0.0, 0.8333, 0.3713], ["N", 1.0, 0.3333, 0.3713], ["H", 0.3333, 1.0, 0.349], ["H", 0.1667, 0.1667, 0.349], ["H", 0.3333, 0.5, 0.349], ["H", 0.5, 0.8333, 0.349], ["H", 0.6667, 0.6667, 0.349], ["H", 0.6667, 0.1667, 0.349], ["H", 0.8333, 0.5, 0.349], ["H", 0.0, 0.8333, 0.349], ["H", 1.0, 0.3333, 0.349], ["Ga", 0.999, 0.5041, 0.0006], ["Ga", 0.1671, 0.8372, 0.0009], ["Ga", 0.0008, 0.0004, 0.9987], ["Ga", 0.1674, 0.3317, 0.9998], ["Ga", 0.3316, 0.6646, 0.0031], ["Ga", 0.3351, 0.1703, 0.0003], ["Ga", 0.4992, 0.5015, 0.0007], ["Ga", 0.6622, 0.8327, 0.0015], ["Ga", 0.4992, 0.9979, 0.9999], ["Ga", 0.6714, 0.3401, 0.9977], ["Ga", 0.8298, 0.6762, 0.9992], ["Ga", 0.8359, 0.1668, 0.999], ["N", 0.1669, 0.6707, 0.0146], ["N", 0.3369, 0.0044, 0.0139], ["N", 0.1663, 0.1656, 0.0139], ["N", 0.3314, 0.4976, 0.015], ["N", 0.4975, 0.8343, 0.0152], ["N", 0.5036, 0.336, 0.0138], ["N", 0.6627, 0.6671, 0.0147], ["N", 0.833, 0.9982, 0.0136], ["N", 0.6679, 0.1685, 0.012], ["N", 0.8324, 0.5077, 0.0133], ["N", 0.9987, 0.8353, 0.0141], ["N", 0.001, 0.3352, 0.0135], ["Ga", 0.1664, 0.6672, 0.057], ["Ga", 0.3342, 0.0008, 0.0566], ["Ga", 0.1666, 0.1663, 0.0564], ["Ga", 0.3331, 0.4989, 0.0571], ["Ga", 0.5002, 0.8341, 0.0573], ["Ga", 0.5011, 0.3337, 0.0563], ["Ga", 0.6664, 0.6664, 0.0569], ["Ga", 0.8341, 0.0001, 0.0562], ["Ga", 0.6672, 0.1674, 0.0556], ["Ga", 0.8328, 0.5011, 0.056], ["Ga", 0.9995, 0.8336, 0.0565], ["Ga", 0.0003, 0.3335, 0.0562], ["N", 0.0, 0.5, 0.0706], ["N", 0.1667, 0.8333, 0.0706], ["N", 0.0, 0.0, 0.0706], ["N", 0.1667, 0.3333, 0.0706], ["N", 0.3333, 0.6667, 0.0706], ["N", 0.3333, 0.1667, 0.0706], ["N", 0.5, 0.5, 0.0706], ["N", 0.6667, 0.8333, 0.0706], ["N", 0.5, 0.0, 0.0706], ["N", 0.6667, 0.3333, 0.0706], ["N", 0.8333, 0.6667, 0.0706], ["N", 0.8333, 0.1667, 0.0706], ["Ga", 0.0, 0.5, 0.1132], ["Ga", 0.1667, 0.8333, 0.1132], ["Ga", 0.0, 0.0, 0.1132], ["Ga", 0.1667, 0.3333, 0.1132], ["Ga", 0.3333, 0.6667, 0.1132], ["Ga", 0.3333, 0.1667, 0.1132], ["Ga", 0.5, 0.5, 0.1132], ["Ga", 0.6667, 0.8333, 0.1132], ["Ga", 0.5, 0.0, 0.1132], ["Ga", 0.6667, 0.3333, 0.1132], ["Ga", 0.8333, 0.6667, 0.1132], ["Ga", 0.8333, 0.1667, 0.1132], ["N", 0.1667, 0.6667, 0.1272], ["N", 0.3333, 1.0, 0.1272], ["N", 0.1667, 0.1667, 0.1272], ["N", 0.3333, 0.5, 0.1272], ["N", 0.5, 0.8333, 0.1272], ["N", 0.5, 0.3333, 0.1272], ["N", 0.6667, 0.6667, 0.1272], ["N", 0.8333, 1.0, 0.1272], ["N", 0.6667, 0.1667, 0.1272], ["N", 0.8333, 0.5, 0.1272], ["N", 0.0, 0.8333, 0.1272], ["N", 1.0, 0.3333, 0.1272], ["Ga", 0.1667, 0.6667, 0.1699], ["Ga", 0.3333, 1.0, 0.1699], ["Ga", 0.1667, 0.1667, 0.1699], ["Ga", 0.3333, 0.5, 0.1699], ["Ga", 0.5, 0.8333, 0.1699], ["Ga", 0.5, 0.3333, 0.1699], ["Ga", 0.6667, 0.6667, 0.1699], ["Ga", 0.8333, 1.0, 0.1699], ["Ga", 0.6667, 0.1667, 0.1699], ["Ga", 0.8333, 0.5, 0.1699], ["Ga", 0.0, 0.8333, 0.1699], ["Ga", 1.0, 0.3333, 0.1699], ["N", 0.0, 0.5, 0.1838], ["N", 0.1667, 0.8333, 0.1838], ["N", 0.0, 0.0, 0.1838], ["N", 0.1667, 0.3333, 0.1838], ["N", 0.3333, 0.6667, 0.1838], ["N", 0.3333, 0.1667, 0.1838], ["N", 0.5, 0.5, 0.1838], ["N", 0.6667, 0.8333, 0.1838], ["N", 0.5, 0.0, 0.1838], ["N", 0.6667, 0.3333, 0.1838], ["N", 0.8333, 0.6667, 0.1838], ["N", 0.8333, 0.1667, 0.1838], ["Ga", 0.0, 0.5, 0.2265], ["Ga", 0.1667, 0.8333, 0.2265], ["Ga", 0.0, 0.0, 0.2265], ["Ga", 0.1667, 0.3333, 0.2265], ["Ga", 0.3333, 0.6667, 0.2265], ["Ga", 0.3333, 0.1667, 0.2265], ["Ga", 0.5, 0.5, 0.2265], ["Ga", 0.6667, 0.8333, 0.2265], ["Ga", 0.5, 0.0, 0.2265], ["Ga", 0.6667, 0.3333, 0.2265], ["Ga", 0.8333, 0.6667, 0.2265], ["Ga", 0.8333, 0.1667, 0.2265], ["N", 0.1667, 0.6667, 0.2404], ["N", 0.3333, 1.0, 0.2404], ["N", 0.1667, 0.1667, 0.2404], ["N", 0.3333, 0.5, 0.2404], ["N", 0.5, 0.8333, 0.2404], ["N", 0.5, 0.3333, 0.2404], ["N", 0.6667, 0.6667, 0.2404], ["N", 0.8333, 1.0, 0.2404], ["N", 0.6667, 0.1667, 0.2404], ["N", 0.8333, 0.5, 0.2404], ["N", 0.0, 0.8333, 0.2404], ["N", 1.0, 0.3333, 0.2404], ["H", 0.3333, 1.0, 0.2627], ["H", 0.1667, 0.1667, 0.2627], ["H", 0.3333, 0.5, 0.2627], ["H", 0.5, 0.8333, 0.2627], ["H", 0.6667, 0.6667, 0.2627], ["H", 0.6667, 0.1667, 0.2627], ["H", 0.8333, 0.5, 0.2627], ["H", 0.0, 0.8333, 0.2627], ["H", 1.0, 0.3333, 0.2627], ["Ti", 0.8626, 0.3734, 0.7878], ["Ti", 0.1832, 0.2543, 0.883], ["Tb", 0.6499, 0.9594, 0.878], ["O", 0.1721, 0.8793, 0.9623], ["O", 0.6956, 0.629, 0.9088], ["Tb", 0.8532, 0.6925, 0.7407], ["Ti", 0.3629, 0.0456, 0.8744], ["O", 0.3, 0.0333, 0.9133], ["Tb", 0.8385, 0.9999, 0.7782], ["O", 0.0165, 0.0108, 0.958], ["O", 0.2014, 0.71, 0.7066], ["O", 0.7552, 0.1706, 0.8567], ["O", 0.6589, 0.2125, 0.7954], ["O", 0.211, 0.8301, 0.8079], ["Ti", 0.6503, 0.2239, 0.8347], ["O", 0.8132, 0.7098, 0.9592], ["O", 0.3249, 0.7661, 0.7605], ["O", 0.8266, 0.7855, 0.7795], ["O", 0.961, 0.0373, 0.8147], ["O", 0.5172, 0.8544, 0.7083], ["O", 0.4902, 0.9732, 0.9583], ["Ti", 0.1873, 0.0158, 0.7372], ["O", 0.8493, 0.4096, 0.8265], ["O", 0.5756, 0.3364, 0.8458], ["O", 0.63, 0.3305, 0.6493], ["O", 0.5603, 0.8238, 0.8405], ["O", 0.2576, 0.3596, 0.7613], ["O", 0.4844, 0.4959, 0.9601], ["O", 0.4713, 0.0625, 0.8371], ["O", 0.0936, 0.8133, 0.7517], ["O", 0.6003, 0.5795, 0.8519], ["Ti", 0.8318, 0.8006, 0.6722], ["Ti", 0.1514, 0.0129, 0.6756], ["O", 0.9909, 0.8432, 0.6973], ["Ti", 0.9244, 0.3827, 0.7226], ["O", 0.3364, 0.4096, 0.8306], ["Ti", 0.9562, 0.1183, 0.9325], ["Ti", 0.1765, 0.3397, 0.7233], ["O", 0.5248, 0.0566, 0.8936], ["Tb", 0.1166, 0.2629, 0.8089], ["O", 0.2422, 0.1499, 0.8088], ["Ti", 0.4651, 0.6253, 0.8297], ["O", 0.7866, 0.2848, 0.7463], ["O", 0.5562, 0.2078, 0.7019], ["O", 0.3336, 0.654, 0.9626], ["Tb", 0.4249, 0.3134, 0.6856], ["O", 0.0472, 0.032, 0.7574], ["Tb", 0.5176, 0.1703, 0.9338], ["O", 0.4898, 0.3422, 0.9104], ["O", 0.0815, 0.287, 0.8554], ["O", 0.1705, 0.8467, 0.6525], ["Tb", 0.5004, 0.6573, 0.6846], ["O", 0.3024, 0.1851, 0.865], ["O", 0.9956, 0.2641, 0.7039], ["Tb", 0.9421, 0.3769, 0.8706], ["Tb", 0.5707, 0.265, 0.7548], ["Tb", 0.1509, 0.4888, 0.9345], ["O", 0.6055, 0.9155, 0.7735], ["Tb", 0.3708, 0.884, 0.6802], ["O", 0.2892, 0.4082, 0.9058], ["Ti", 0.13, 0.9532, 0.9327], ["O", 0.9477, 0.5671, 0.7233], ["O", 0.6871, 0.8127, 0.6528], ["O", 0.0036, 0.5189, 0.9613], ["O", 0.1115, 0.111, 0.9092], ["O", 0.3112, 0.4396, 0.6997], ["Tb", 0.0165, 0.6484, 0.6774], ["Ti", 0.4486, 0.803, 0.9401], ["Ti", 0.6184, 0.4718, 0.8834], ["O", 0.4903, 0.4903, 0.6546], ["O", 0.9882, 0.9751, 0.6521], ["Ti", 0.1429, 0.7169, 0.8913], ["O", 0.8163, 0.9525, 0.913], ["Ti", 0.3921, 0.2833, 0.8268], ["O", 0.8167, 0.1837, 0.649], ["O", 0.3711, 0.7101, 0.6541], ["O", 0.5518, 0.7833, 0.911], ["Ti", 0.4488, 0.4698, 0.763], ["O", 0.2637, 0.9832, 0.7015], ["O", 0.0185, 0.5356, 0.9059], ["O", 0.1875, 0.331, 0.9592], ["O", 0.3425, 0.0932, 0.7564], ["O", 0.7607, 0.4403, 0.8891], ["O", 0.8611, 0.1504, 0.96], ["O", 0.0372, 0.4954, 0.649], ["O", 0.2857, 0.73, 0.9134], ["Ti", 0.9843, 0.3139, 0.6648], ["O", 0.5395, 0.6155, 0.7949], ["Ti", 0.4908, 0.795, 0.7458], ["O", 0.6211, 0.8094, 0.9619], ["Tb", 0.725, 0.5839, 0.8103], ["O", 0.4976, 0.3665, 0.7902], ["O", 0.8443, 0.3636, 0.6863], ["Ti", 0.3627, 0.3537, 0.9397], ["O", 0.9335, 0.2526, 0.787], ["O", 0.9506, 0.7072, 0.8222], ["O", 0.0384, 0.5516, 0.7832], ["O", 0.1016, 0.6015, 0.8558], ["O", 0.533, 0.0441, 0.6514], ["Tb", 0.853, 0.5523, 0.933], ["Ti", 0.0833, 0.6569, 0.8188], ["O", 0.5108, 0.4076, 0.7325], ["Ti", 0.6602, 0.2173, 0.6711], ["O", 0.8491, 0.6674, 0.6513], ["Tb", 0.0672, 0.9229, 0.8004], ["O", 0.7667, 0.4892, 0.7717], ["O", 0.0366, 0.785, 0.9112], ["O", 0.486, 0.6322, 0.7394], ["O", 0.3538, 0.1982, 0.9597], ["O", 0.2968, 0.1463, 0.6517], ["O", 0.322, 0.6471, 0.8177], ["O", 0.7199, 0.7096, 0.7033], ["O", 0.6867, 0.3514, 0.9575], ["O", 0.2341, 0.8753, 0.8658], ["Tb", 0.4279, 0.874, 0.8087], ["O", 0.0016, 0.2745, 0.9093], ["Ti", 0.1447, 0.6714, 0.7441], ["Ti", 0.7148, 0.7744, 0.9318], ["O", 0.1163, 0.2911, 0.6484], ["O", 0.1905, 0.1597, 0.7061], ["O", 0.1152, 0.4699, 0.7356]]}, "structure_after_r2scan": {"lattice_angstrom": [[9.567, 5.524, 0.0], [-9.567, 5.524, 0.0], [0.0, 0.0, 45.867]], "sites_fractional": [["Ga", 0.005, 0.5002, 0.6094], ["Ga", 0.1671, 0.8361, 0.6122], ["Ga", 0.9977, 0.9999, 0.6117], ["Ga", 0.1653, 0.3313, 0.6101], ["Ga", 0.3361, 0.6722, 0.6155], ["Ga", 0.3285, 0.1637, 0.6118], ["Ga", 0.4975, 0.4991, 0.6145], ["Ga", 0.6663, 0.8314, 0.6131], ["Ga", 0.5048, 0.0044, 0.6115], ["Ga", 0.6608, 0.3349, 0.6098], ["Ga", 0.8328, 0.6657, 0.6105], ["Ga", 0.8286, 0.1653, 0.6084], ["N", 0.1708, 0.6711, 0.5982], ["N", 0.335, 0.0007, 0.5981], ["N", 0.1639, 0.1637, 0.5971], ["N", 0.3325, 0.5033, 0.5994], ["N", 0.5031, 0.836, 0.5986], ["N", 0.4928, 0.3328, 0.5977], ["N", 0.6643, 0.6635, 0.5982], ["N", 0.8309, 0.9982, 0.5979], ["N", 0.6651, 0.1708, 0.5961], ["N", 0.8339, 0.499, 0.5979], ["N", 0.9999, 0.8337, 0.5975], ["N", 0.9982, 0.3315, 0.5959], ["Ga", 0.1688, 0.6683, 0.5556], ["Ga", 0.3337, 0.0002, 0.5554], ["Ga", 0.1663, 0.166, 0.5549], ["Ga", 0.334, 0.5016, 0.5563], ["Ga", 0.5004, 0.8333, 0.5559], ["Ga", 0.4981, 0.3336, 0.5553], ["Ga", 0.6656, 0.6659, 0.5556], ["Ga", 0.8328, 0.9988, 0.5551], ["Ga", 0.6659, 0.1669, 0.5543], ["Ga", 0.8335, 0.4999, 0.5549], ["Ga", 0.0005, 0.8336, 0.5551], ["Ga", 0.0001, 0.3332, 0.5541], ["N", 0.0, 0.5, 0.5411], ["N", 0.1667, 0.8333, 0.5411], ["N", 0.0, 0.0, 0.5411], ["N", 0.1667, 0.3333, 0.5411], ["N", 0.3333, 0.6667, 0.5411], ["N", 0.3333, 0.1667, 0.5411], ["N", 0.5, 0.5, 0.5411], ["N", 0.6667, 0.8333, 0.5411], ["N", 0.5, 0.0, 0.5411], ["N", 0.6667, 0.3333, 0.5411], ["N", 0.8333, 0.6667, 0.5411], ["N", 0.8333, 0.1667, 0.5411], ["Ga", 0.0, 0.5, 0.4985], ["Ga", 0.1667, 0.8333, 0.4985], ["Ga", 0.0, 0.0, 0.4985], ["Ga", 0.1667, 0.3333, 0.4985], ["Ga", 0.3333, 0.6667, 0.4985], ["Ga", 0.3333, 0.1667, 0.4985], ["Ga", 0.5, 0.5, 0.4985], ["Ga", 0.6667, 0.8333, 0.4985], ["Ga", 0.5, 0.0, 0.4985], ["Ga", 0.6667, 0.3333, 0.4985], ["Ga", 0.8333, 0.6667, 0.4985], ["Ga", 0.8333, 0.1667, 0.4985], ["N", 0.1667, 0.6667, 0.4845], ["N", 0.3333, 1.0, 0.4845], ["N", 0.1667, 0.1667, 0.4845], ["N", 0.3333, 0.5, 0.4845], ["N", 0.5, 0.8333, 0.4845], ["N", 0.5, 0.3333, 0.4845], ["N", 0.6667, 0.6667, 0.4845], ["N", 0.8333, 1.0, 0.4845], ["N", 0.6667, 0.1667, 0.4845], ["N", 0.8333, 0.5, 0.4845], ["N", 0.0, 0.8333, 0.4845], ["N", 1.0, 0.3333, 0.4845], ["Ga", 0.1667, 0.6667, 0.4418], ["Ga", 0.3333, 1.0, 0.4418], ["Ga", 0.1667, 0.1667, 0.4418], ["Ga", 0.3333, 0.5, 0.4418], ["Ga", 0.5, 0.8333, 0.4418], ["Ga", 0.5, 0.3333, 0.4418], ["Ga", 0.6667, 0.6667, 0.4418], ["Ga", 0.8333, 1.0, 0.4418], ["Ga", 0.6667, 0.1667, 0.4418], ["Ga", 0.8333, 0.5, 0.4418], ["Ga", 0.0, 0.8333, 0.4418], ["Ga", 1.0, 0.3333, 0.4418], ["N", 0.0, 0.5, 0.4279], ["N", 0.1667, 0.8333, 0.4279], ["N", 0.0, 0.0, 0.4279], ["N", 0.1667, 0.3333, 0.4279], ["N", 0.3333, 0.6667, 0.4279], ["N", 0.3333, 0.1667, 0.4279], ["N", 0.5, 0.5, 0.4279], ["N", 0.6667, 0.8333, 0.4279], ["N", 0.5, 0.0, 0.4279], ["N", 0.6667, 0.3333, 0.4279], ["N", 0.8333, 0.6667, 0.4279], ["N", 0.8333, 0.1667, 0.4279], ["Ga", 0.0, 0.5, 0.3852], ["Ga", 0.1667, 0.8333, 0.3852], ["Ga", 0.0, 0.0, 0.3852], ["Ga", 0.1667, 0.3333, 0.3852], ["Ga", 0.3333, 0.6667, 0.3852], ["Ga", 0.3333, 0.1667, 0.3852], ["Ga", 0.5, 0.5, 0.3852], ["Ga", 0.6667, 0.8333, 0.3852], ["Ga", 0.5, 0.0, 0.3852], ["Ga", 0.6667, 0.3333, 0.3852], ["Ga", 0.8333, 0.6667, 0.3852], ["Ga", 0.8333, 0.1667, 0.3852], ["N", 0.1667, 0.6667, 0.3713], ["N", 0.3333, 1.0, 0.3713], ["N", 0.1667, 0.1667, 0.3713], ["N", 0.3333, 0.5, 0.3713], ["N", 0.5, 0.8333, 0.3713], ["N", 0.5, 0.3333, 0.3713], ["N", 0.6667, 0.6667, 0.3713], ["N", 0.8333, 1.0, 0.3713], ["N", 0.6667, 0.1667, 0.3713], ["N", 0.8333, 0.5, 0.3713], ["N", 0.0, 0.8333, 0.3713], ["N", 1.0, 0.3333, 0.3713], ["H", 0.3333, 1.0, 0.349], ["H", 0.1667, 0.1667, 0.349], ["H", 0.3333, 0.5, 0.349], ["H", 0.5, 0.8333, 0.349], ["H", 0.6667, 0.6667, 0.349], ["H", 0.6667, 0.1667, 0.349], ["H", 0.8333, 0.5, 0.349], ["H", 0.0, 0.8333, 0.349], ["H", 1.0, 0.3333, 0.349], ["Ga", 0.0004, 0.5023, 0.0009], ["Ga", 0.1678, 0.8356, 0.0006], ["Ga", 0.0028, 0.9991, 0.9984], ["Ga", 0.1687, 0.3302, 0.0001], ["Ga", 0.3333, 0.6639, 0.0033], ["Ga", 0.3364, 0.1686, 1.0], ["Ga", 0.4997, 0.4996, 0.0005], ["Ga", 0.664, 0.8313, 0.0014], ["Ga", 0.5003, 0.996, 0.9996], ["Ga", 0.6723, 0.3381, 0.9982], ["Ga", 0.8313, 0.6745, 0.9993], ["Ga", 0.8371, 0.1637, 0.9993], ["N", 0.1684, 0.6697, 0.0146], ["N", 0.3376, 0.0026, 0.0136], ["N", 0.168, 0.1643, 0.0139], ["N", 0.3328, 0.4966, 0.0151], ["N", 0.4994, 0.8334, 0.0152], ["N", 0.5041, 0.3344, 0.0138], ["N", 0.6636, 0.6652, 0.0146], ["N", 0.8349, 0.9959, 0.0138], ["N", 0.6691, 0.1664, 0.0121], ["N", 0.8338, 0.5063, 0.0134], ["N", 0.0004, 0.8342, 0.014], ["N", 0.0019, 0.3331, 0.0136], ["Ga", 0.1665, 0.6673, 0.0569], ["Ga", 0.3342, 0.0007, 0.0563], ["Ga", 0.1666, 0.166, 0.0563], ["Ga", 0.3332, 0.4988, 0.0571], ["Ga", 0.5003, 0.8341, 0.0573], ["Ga", 0.5009, 0.3335, 0.0562], ["Ga", 0.6664, 0.6662, 0.0568], ["Ga", 0.8342, 0.9995, 0.0563], ["Ga", 0.6671, 0.1669, 0.0556], ["Ga", 0.8328, 0.5011, 0.056], ["Ga", 0.9996, 0.8336, 0.0563], ["Ga", 0.0004, 0.3331, 0.0562], ["N", 0.0, 0.5, 0.0706], ["N", 0.1667, 0.8333, 0.0706], ["N", 0.0, 0.0, 0.0706], ["N", 0.1667, 0.3333, 0.0706], ["N", 0.3333, 0.6667, 0.0706], ["N", 0.3333, 0.1667, 0.0706], ["N", 0.5, 0.5, 0.0706], ["N", 0.6667, 0.8333, 0.0706], ["N", 0.5, 0.0, 0.0706], ["N", 0.6667, 0.3333, 0.0706], ["N", 0.8333, 0.6667, 0.0706], ["N", 0.8333, 0.1667, 0.0706], ["Ga", 0.0, 0.5, 0.1132], ["Ga", 0.1667, 0.8333, 0.1132], ["Ga", 0.0, 0.0, 0.1132], ["Ga", 0.1667, 0.3333, 0.1132], ["Ga", 0.3333, 0.6667, 0.1132], ["Ga", 0.3333, 0.1667, 0.1132], ["Ga", 0.5, 0.5, 0.1132], ["Ga", 0.6667, 0.8333, 0.1132], ["Ga", 0.5, 0.0, 0.1132], ["Ga", 0.6667, 0.3333, 0.1132], ["Ga", 0.8333, 0.6667, 0.1132], ["Ga", 0.8333, 0.1667, 0.1132], ["N", 0.1667, 0.6667, 0.1272], ["N", 0.3333, 1.0, 0.1272], ["N", 0.1667, 0.1667, 0.1272], ["N", 0.3333, 0.5, 0.1272], ["N", 0.5, 0.8333, 0.1272], ["N", 0.5, 0.3333, 0.1272], ["N", 0.6667, 0.6667, 0.1272], ["N", 0.8333, 1.0, 0.1272], ["N", 0.6667, 0.1667, 0.1272], ["N", 0.8333, 0.5, 0.1272], ["N", 0.0, 0.8333, 0.1272], ["N", 1.0, 0.3333, 0.1272], ["Ga", 0.1667, 0.6667, 0.1699], ["Ga", 0.3333, 1.0, 0.1699], ["Ga", 0.1667, 0.1667, 0.1699], ["Ga", 0.3333, 0.5, 0.1699], ["Ga", 0.5, 0.8333, 0.1699], ["Ga", 0.5, 0.3333, 0.1699], ["Ga", 0.6667, 0.6667, 0.1699], ["Ga", 0.8333, 1.0, 0.1699], ["Ga", 0.6667, 0.1667, 0.1699], ["Ga", 0.8333, 0.5, 0.1699], ["Ga", 0.0, 0.8333, 0.1699], ["Ga", 1.0, 0.3333, 0.1699], ["N", 0.0, 0.5, 0.1838], ["N", 0.1667, 0.8333, 0.1838], ["N", 0.0, 0.0, 0.1838], ["N", 0.1667, 0.3333, 0.1838], ["N", 0.3333, 0.6667, 0.1838], ["N", 0.3333, 0.1667, 0.1838], ["N", 0.5, 0.5, 0.1838], ["N", 0.6667, 0.8333, 0.1838], ["N", 0.5, 0.0, 0.1838], ["N", 0.6667, 0.3333, 0.1838], ["N", 0.8333, 0.6667, 0.1838], ["N", 0.8333, 0.1667, 0.1838], ["Ga", 0.0, 0.5, 0.2265], ["Ga", 0.1667, 0.8333, 0.2265], ["Ga", 0.0, 0.0, 0.2265], ["Ga", 0.1667, 0.3333, 0.2265], ["Ga", 0.3333, 0.6667, 0.2265], ["Ga", 0.3333, 0.1667, 0.2265], ["Ga", 0.5, 0.5, 0.2265], ["Ga", 0.6667, 0.8333, 0.2265], ["Ga", 0.5, 0.0, 0.2265], ["Ga", 0.6667, 0.3333, 0.2265], ["Ga", 0.8333, 0.6667, 0.2265], ["Ga", 0.8333, 0.1667, 0.2265], ["N", 0.1667, 0.6667, 0.2404], ["N", 0.3333, 1.0, 0.2404], ["N", 0.1667, 0.1667, 0.2404], ["N", 0.3333, 0.5, 0.2404], ["N", 0.5, 0.8333, 0.2404], ["N", 0.5, 0.3333, 0.2404], ["N", 0.6667, 0.6667, 0.2404], ["N", 0.8333, 1.0, 0.2404], ["N", 0.6667, 0.1667, 0.2404], ["N", 0.8333, 0.5, 0.2404], ["N", 0.0, 0.8333, 0.2404], ["N", 1.0, 0.3333, 0.2404], ["H", 0.3333, 1.0, 0.2627], ["H", 0.1667, 0.1667, 0.2627], ["H", 0.3333, 0.5, 0.2627], ["H", 0.5, 0.8333, 0.2627], ["H", 0.6667, 0.6667, 0.2627], ["H", 0.6667, 0.1667, 0.2627], ["H", 0.8333, 0.5, 0.2627], ["H", 0.0, 0.8333, 0.2627], ["H", 1.0, 0.3333, 0.2627], ["Ti", 0.8629, 0.3466, 0.7868], ["Ti", 0.2031, 0.2484, 0.8809], ["Tb", 0.6593, 0.9445, 0.8774], ["O", 0.1692, 0.8673, 0.9615], ["O", 0.6997, 0.6169, 0.9093], ["Tb", 0.8355, 0.6788, 0.7407], ["Ti", 0.3732, 0.0274, 0.8745], ["O", 0.3045, 0.0213, 0.9126], ["Tb", 0.824, 0.9816, 0.7796], ["O", 0.0246, 0.0087, 0.9578], ["O", 0.1989, 0.7112, 0.7084], ["O", 0.7508, 0.1573, 0.8558], ["O", 0.6631, 0.2108, 0.7946], ["O", 0.1759, 0.7919, 0.8095], ["Ti", 0.6545, 0.2211, 0.834], ["O", 0.8153, 0.7051, 0.9593], ["O", 0.3094, 0.7477, 0.7642], ["O", 0.8171, 0.7758, 0.7802], ["O", 0.946, 0.0186, 0.8168], ["O", 0.5077, 0.8481, 0.7115], ["O", 0.4913, 0.9694, 0.9581], ["Ti", 0.1771, 0.0099, 0.7383], ["O", 0.8571, 0.3981, 0.826], ["O", 0.5901, 0.3443, 0.8436], ["O", 0.623, 0.3252, 0.6499], ["O", 0.5444, 0.8031, 0.8421], ["O", 0.2488, 0.3478, 0.7616], ["O", 0.483, 0.4887, 0.96], ["O", 0.4662, 0.0718, 0.835], ["O", 0.0818, 0.8066, 0.7528], ["O", 0.5899, 0.5696, 0.8546], ["Ti", 0.8263, 0.7977, 0.672], ["Ti", 0.1445, 0.0114, 0.6763], ["O", 0.9842, 0.8406, 0.697], ["Ti", 0.9245, 0.3819, 0.722], ["O", 0.3334, 0.3756, 0.8338], ["Ti", 0.9582, 0.1126, 0.9326], ["Ti", 0.1722, 0.3311, 0.7229], ["O", 0.5329, 0.0444, 0.8932], ["Tb", 0.1152, 0.239, 0.8096], ["O", 0.2282, 0.1174, 0.8102], ["Ti", 0.4542, 0.6025, 0.8321], ["O", 0.7889, 0.2809, 0.7466], ["O", 0.5515, 0.1932, 0.7016], ["O", 0.3367, 0.6518, 0.9631], ["Tb", 0.4255, 0.3108, 0.6845], ["O", 0.0396, 0.0279, 0.7593], ["Tb", 0.5243, 0.1684, 0.9329], ["O", 0.4846, 0.3338, 0.9101], ["O", 0.0808, 0.268, 0.857], ["O", 0.1694, 0.8448, 0.6529], ["Tb", 0.4942, 0.6542, 0.6855], ["O", 0.3122, 0.1655, 0.8655], ["O", 0.9924, 0.261, 0.7032], ["Tb", 0.9406, 0.3605, 0.872], ["Tb", 0.5671, 0.2576, 0.7535], ["Tb", 0.1534, 0.4852, 0.9345], ["O", 0.5871, 0.8968, 0.7773], ["Tb", 0.3714, 0.8878, 0.6819], ["O", 0.2871, 0.4, 0.9055], ["Ti", 0.1349, 0.9482, 0.932], ["O", 0.944, 0.5631, 0.7233], ["O", 0.6819, 0.8117, 0.653], ["O", 0.005, 0.5134, 0.9617], ["O", 0.1201, 0.1133, 0.9089], ["O", 0.3081, 0.435, 0.6998], ["Tb", 0.015, 0.65, 0.6778], ["Ti", 0.451, 0.7981, 0.94], ["Ti", 0.6173, 0.4611, 0.8839], ["O", 0.4878, 0.49, 0.6545], ["O", 0.9839, 0.973, 0.652], ["Ti", 0.1451, 0.7079, 0.8908], ["O", 0.8204, 0.9418, 0.9135], ["Ti", 0.3873, 0.2484, 0.8262], ["O", 0.8161, 0.1814, 0.6487], ["O", 0.3675, 0.711, 0.6548], ["O", 0.5541, 0.7727, 0.9113], ["Ti", 0.4392, 0.4546, 0.7628], ["O", 0.2533, 0.9791, 0.7022], ["O", 0.0193, 0.5302, 0.9061], ["O", 0.1892, 0.326, 0.9597], ["O", 0.335, 0.0844, 0.7562], ["O", 0.7507, 0.4135, 0.8914], ["O", 0.8604, 0.1367, 0.9608], ["O", 0.0333, 0.4943, 0.6493], ["O", 0.2854, 0.719, 0.9141], ["Ti", 0.9833, 0.3128, 0.6644], ["O", 0.5233, 0.591, 0.7968], ["Ti", 0.4768, 0.7824, 0.7487], ["O", 0.624, 0.8059, 0.962], ["Tb", 0.6996, 0.5533, 0.8102], ["O", 0.4801, 0.342, 0.7896], ["O", 0.8396, 0.3596, 0.6861], ["Ti", 0.3587, 0.3455, 0.9398], ["O", 0.9331, 0.2324, 0.7869], ["O", 0.9194, 0.6822, 0.8248], ["O", 0.0148, 0.5333, 0.7812], ["O", 0.0875, 0.5867, 0.8561], ["O", 0.533, 0.0399, 0.6513], ["Tb", 0.8526, 0.5429, 0.9331], ["Ti", 0.0404, 0.62, 0.8197], ["O", 0.4952, 0.391, 0.7314], ["Ti", 0.6593, 0.2121, 0.6708], ["O", 0.8454, 0.6653, 0.6513], ["Tb", 0.0441, 0.8947, 0.8007], ["O", 0.7371, 0.4859, 0.7676], ["O", 0.0448, 0.7847, 0.9086], ["O", 0.48, 0.6234, 0.7413], ["O", 0.3548, 0.1903, 0.9592], ["O", 0.2923, 0.1422, 0.652], ["O", 0.3051, 0.6123, 0.821], ["O", 0.7128, 0.7049, 0.7028], ["O", 0.6874, 0.3473, 0.9581], ["O", 0.2709, 0.8514, 0.8637], ["Tb", 0.3949, 0.841, 0.8136], ["O", 0.9881, 0.2674, 0.9117], ["Ti", 0.1349, 0.6666, 0.7452], ["Ti", 0.7149, 0.7647, 0.932], ["O", 0.1192, 0.2945, 0.6487], ["O", 0.1812, 0.1551, 0.7067], ["O", 0.111, 0.4634, 0.7353]]}, "definitions": "The barrier for holes is the channel's valence edge less the insulator's, and that for electrons is the insulator's conduction edge less the channel's. By our own rule, the glass's valence edge passes over one filled level for every 20 anions, which in oxides usually puts it 0.2 to 0.7 eV under the highest, and with nitrogen can put it further. Its conduction edge passes over up to as many empty levels that are spread over fewer than ten atoms.", "run_times": ["r²SCAN and HSE06 on the channel's crystal in our DFT code (4 atoms): 11 s on 16 vCPUs (Intel Xeon).", "melt, quench and vibrations of the glass with PET-MAD, 6 runs (98 atoms): 2,085 to 2,365 s each on 4 vCPUs (AMD EPYC).", "r²SCAN relaxation of the glass in our DFT code, 6 runs (98 atoms): 110 to 521 s each on 16 vCPUs (AMD EPYC, Intel Xeon).", "levels of the glass in our DFT code, once with HSE06 and twice with dielectric-dependent PBE0, 6 runs (98 atoms): 219 to 518 s each on 16 vCPUs (AMD EPYC, Intel Xeon).", "melt and quench of the insulator on the channel with PET-MAD, 10 runs (289 atoms): 885 to 2,117 s each on 16 vCPUs (AMD EPYC, Intel Xeon).", "r²SCAN relaxation of the stack in our DFT code, 10 runs (379 atoms): 590 to 1,278 s each on 16 vCPUs (AMD EPYC, Intel Xeon)."]}